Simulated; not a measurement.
{"formula": "Ni5Ir3", "space_group": "P4/mmm", "property": "electric field gradients and quadrupole couplings", "method": {"name": "r²SCAN", "program": "our DFT code", "known_error": "These runs use our DFT code's usual PAW data, as the ground state did."}, "notes": ["The gradients are for atoms at rest. Vzz is the tensor's principal value of largest size. A coupling is the size of eQVzz/h, for the isotope's tabulated quadrupole moment Q (Stone, IAEA, INDC(NDS)-0833, 2021). A site's number counts its element's sites in the structure's order.", "Spin–orbit coupling is left out, which can move the gradients at and beside Ir. In our tests it moved some heavy elements' by next to nothing, and Bi's in Bi₂Se₃ by over half.", "The gradients are those of the magnetic state, whose order, uneven filling of the orbitals or slight distortion can give a site a gradient or an asymmetry that the structure's symmetry forbids. Where it makes a site's atoms differ, the largest is given. An NQR line leaves out the hyperfine field of that order, which would split it.", "The remaining notes are on the crystal's structure and ground state.", "r²SCAN can give a metal moments that are too large, or that the real one lacks, and can choose the wrong order."], "caution": "Some of these results are doubtful; see the notes after them.", "values": {"sites": {"Ni1": {"Vzz_1e21_V_per_m2": -0.2, "asymmetry": 0.0, "isotope": "61Ni", "quadrupole_coupling_size_MHz": 0.791, "highest_NQR_line_MHz": 0.395}, "Ni2": {"Vzz_1e21_V_per_m2": 1.8, "asymmetry": 0.0, "isotope": "61Ni", "quadrupole_coupling_size_MHz": 7.06, "highest_NQR_line_MHz": 3.53}, "Ni3": {"Vzz_1e21_V_per_m2": -3.14, "asymmetry": 0.0, "isotope": "61Ni", "quadrupole_coupling_size_MHz": 12.3, "highest_NQR_line_MHz": 6.14}, "Ir1": {"Vzz_1e21_V_per_m2": -0.68, "asymmetry": 0.0, "Vzz_axis": "along c", "isotope": "191Ir", "quadrupole_coupling_size_MHz": 13.4, "highest_NQR_line_MHz": 6.7}, "Ir2": {"Vzz_1e21_V_per_m2": 5.41, "asymmetry": 0.0, "Vzz_axis": "along c", "isotope": "191Ir", "quadrupole_coupling_size_MHz": 107, "highest_NQR_line_MHz": 53.4}}}, "structure": {"cell": {"a": 2.657, "c": 13.689}, "sites": [["Ni", "1a", 0, 0, 0], ["Ni", "2g", 0, 0, 0.2294], ["Ni", "2h", 0.5, 0.5, 0.1137], ["Ir", "1b", 0, 0, 0.5], ["Ir", "2h", 0.5, 0.5, 0.3585]], "relaxed_in": "r²SCAN", "starting_structure": "a calculated one from the Alexandria database"}, "ground_state": {"method": "r²SCAN", "program": "our DFT code", "energy_above_hull_meV_per_atom": 75, "magnetic_order": "ferromagnetic"}, "notes_on_the_results": {"notes": ["By Löwdin's projections in our DFT code, Ir1's d orbitals hold 7.86 electrons, and dxy + dx²−y² − (dxz + dyz)/2 − dz² is 0.00, with z along the axis of Vzz; Ir2's d orbitals hold 7.93 electrons, and dxy + dx²−y² − (dxz + dyz)/2 − dz² is −0.03, with z along the axis of Vzz. These counts move charge from anions to cations, so they compare only between sites with like neighbours, and to about 0.03 electron. A positive imbalance makes Vzz more positive, but uneven p orbitals, which aren't counted, often outweigh it.", "The gradient at Ir1 and Ir2 is less sure than the known error says.", "The gradient at Ni1, Ni2 and Ni3 is less sure than the known error says. In our repeats of gradients over 0.3 × 10²¹ V/m² that passed our other checks, our DFT code's and VASP's sizes differed by over a quarter at 17 of 48 sites of Ni, against 4% of the sites of most other elements.", "At Ni1, Ni2 and Ni3, a coarser mesh of k-points may change the gradient by up to a quarter, or by 0.04 × 10²¹ V/m² where it is small."]}, "run_times": {"this_property": ["Our DFT code, r²SCAN single point with electric field gradients (8 atoms, 3,872 k-points, spin-polarised): 7.0 min on 4 vCPUs (Intel Xeon).", "Our DFT code, r²SCAN single point with electric field gradients on a coarser k-mesh as a check (8 atoms, 1,944 k-points, spin-polarised): 1.8 min on 4 vCPUs (Intel Xeon).", "Our DFT code, r²SCAN single point (8 atoms, 900 k-points, spin-polarised): 2.0 min on 4 vCPUs (AMD EPYC).", "Together these used 43 vCPU-minutes."]}}